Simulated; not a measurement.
{"formula": "ZrW2O8", "space_group": "P-3m1", "property": "Seebeck coefficient against doping and temperature", "of": {"carriers": "electrons"}, "method": {"name": "Boltzmann equation at a constant relaxation time, on r²SCAN's bands with spin–orbit coupling and without rVV10", "program": "The DFT code and BoltzTraP2 26.3.1", "known_error": "In our only tests with gaps over 1 eV in r²SCAN, on three oxides and TiCoSb, whose gaps reach 2.2 eV, it fell short of all 14 measured coefficients, typically by a third."}, "notes": ["BoltzTraP2 interpolated the bands from 91 k-points that symmetry leaves distinct, and misses further points near the edges by about 1 meV.", "Each mass is that of one parabolic band with as many electrons and the same conductivity or Seebeck coefficient.", "While one sign of carrier conducts, the coefficient depends on how the relaxation time changes with energy, and not on its length. The second set of values has scattering in proportion to the density of states, which in doped crystals missed measurements by more, nearly always falling short, and sometimes had the wrong sign.", "Doping only moves the Fermi level in the static crystal's bands, which is crude at 10²¹ per cm³. Phonon drag and polarons are left out, and whether the crystal can be so doped or so heated isn't calculated.", "The remaining notes are on the crystal's structure and ground state.", "In a wide-gap oxide of Ti, V, Nb, Ta, Mo or W, the gap in r²SCAN+rVV10 is typically 0 to 15% below the measured edge of absorption, by our tests."], "caution": "Some of these results are doubtful; see the notes after them.", "values": {"net_doping_per_cm3": [1e+18, 1e+19, 1e+20, 1e+21], "seebeck_coefficient_microvolt_per_K": {"300 K": [-515, -320, -150, -60], "600 K": [-638, -440, -254, -108], "900 K": [-707, -509, -316, -145]}, "seebeck_coefficient_with_scattering_by_density_of_states_microvolt_per_K": {"300 K": [-447, -253, -84, -30], "600 K": [-548, -351, -166, -54], "900 K": [-616, -418, -227, -79]}, "seebeck_coefficient_by_axis_microvolt_per_K": {"a": {"300 K": [-517, -322, -152, -61], "600 K": [-640, -443, -256, -110], "900 K": [-710, -512, -318, -147]}, "c": {"300 K": [-493, -297, -120, -16], "600 K": [-582, -384, -193, -41], "900 K": [-636, -438, -244, -76]}}, "conductivity_over_relaxation_time_1e18_per_ohm_m_s": {"300 K": [0.032, 0.32, 3.0, 24], "600 K": [0.028, 0.28, 2.7, 23], "900 K": [0.025, 0.24, 2.4, 21]}, "conductivity_over_relaxation_time_by_axis_1e18_per_ohm_m_s": {"a": {"300 K": [0.045, 0.45, 4.2, 35], "600 K": [0.04, 0.4, 3.9, 34], "900 K": [0.036, 0.36, 3.5, 31]}, "c": {"300 K": [0.0058, 0.057, 0.48, 1.7], "600 K": [0.0037, 0.037, 0.32, 1.4], "900 K": [0.0024, 0.024, 0.22, 1.2]}}, "fermi_level_above_the_conduction_band_bottom_eV": {"300 K": [-0.09, -0.03, 0.06, 0.21], "600 K": [-0.24, -0.12, 0.01, 0.2], "900 K": [-0.43, -0.25, -0.06, 0.17]}, "conductivity_mass_in_electron_masses": {"300 K": [0.88, 0.89, 0.94, 1.2], "600 K": [1.0, 1.0, 1.1, 1.2], "900 K": [1.1, 1.2, 1.2, 1.3]}, "seebeck_mass_in_electron_masses": {"300 K": [1.2, 1.2, 1.3, 2.1], "600 K": [1.5, 1.5, 1.6, 2.0], "900 K": [1.7, 1.7, 1.8, 1.9]}, "highest_power_factor_over_relaxation_time_1e10_W_per_m_K2_s": {"300 K": 9.3, "600 K": 27, "900 K": 45}, "doping_at_that_power_factor_per_cm3": {"300 K": 6e+20, "600 K": 8e+20, "900 K": 1e+21}, "seebeck_coefficient_at_that_power_factor_microvolt_per_K": {"300 K": -78, "600 K": -123, "900 K": -148}, "with_a_coefficient_of_at_least_100_microvolt_per_K": {"highest_power_factor_over_relaxation_time_1e10_W_per_m_K2_s": {"300 K": 8.4}, "doping_at_that_power_factor_per_cm3": {"300 K": 3e+20}, "seebeck_coefficient_at_that_power_factor_microvolt_per_K": {"300 K": -101}}, "gap_of_these_bands_eV": 3.93}, "structure": {"cell": {"a": 5.955, "c": 5.417}, "sites": [["Zr", "1a", 0, 0, 0], ["W", "2d", "1/3", "2/3", 0.3132], ["O", "2d", "1/3", "2/3", 0.631], ["O", "6i", 0.1675, 0.8325, 0.2133]], "relaxed_in": "r²SCAN+rVV10", "starting_structure": "a calculated one from the Alexandria database"}, "ground_state": {"method": "r²SCAN+rVV10", "program": "dft", "energy_above_hull_meV_per_atom": 82, "magnetic_order": "none"}, "notes_on_the_results": {"notes": ["The bands have a gap of 3.93 eV, against a gap of 4.02 eV without spin–orbit coupling.", "Within 0.3 eV of their bottom, the conduction bands have minima at Γ (one valley) and at Γ (one valley, 0.12 eV higher).", "The values without an axis are for grains of all orientations side by side. It can conduct under 5% as well along c as it does at best, so the coefficient there is of little use.", "The highest power factor is sought among the dopings of 10¹⁷ to 10²¹ per cm³ that give the coefficient the carriers' own sign, and leave the Fermi level within 0.5 eV of the gap. At 300 K its coefficient is under 100 μV/K in size, so the carriers' own conduction of heat would leave a poor thermoelectric.", "The remaining notes are on the crystal's structure and ground state.", "The crystal's relaxation moved far from the starting structure.", "Another structure of this formula, one built by analogy with a form of ZrMo₂O₈, in space group C2/m, lies 20 meV per atom below the crystal."]}, "run_times": {"this_property": ["r²SCAN single point, 2 runs (11 atoms): 5 s (80 k-points) and 13 s (336 k-points) on 4 vCPUs (AMD EPYC).", "r²SCAN single point with band energies, 2 runs (11 atoms, 80 k-points): 7 s (bands at 15 k-points) and 9 s (bands at 52 k-points) on 4 vCPUs (AMD EPYC).", "r²SCAN+SOC single point with band energies, 2 runs (11 atoms, 80 k-points): 8 s (bands at 42 k-points) and 14 s (bands at 81 k-points) on 16 vCPUs (AMD EPYC).", "BoltzTraP2, band interpolation and Boltzmann transport (11 atoms, 12 bands, 91 irreducible k-points): 5 s on 4 vCPUs (AMD EPYC).", "BoltzTraP2, band interpolation and search for valleys (11 atoms, 12 bands, 91 irreducible k-points): 2 s on 4 vCPUs (AMD EPYC).", "Together these used 8.6 vCPU-minutes."]}}